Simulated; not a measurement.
{"formula": "Cu2CdSnSe2S2", "space_group": "C2", "property": "point defect", "of": {"defect": "F on S's site"}, "method": {"name": "HSE06 supercell at one k-point, with the atoms held where r²SCAN left them after a search in PBEsol, and corrected for its size", "program": "VASP 6.6.1, with our DFT code for the band gap and the permittivities, our DFT code for the step to the valence-band top, and pydefect 0.10.1 for the correction", "known_error": "Twenty donors' levels were 0.13 eV from measured ones on average, but the eight deeper than 0.1 eV were 0.3 off and the worst 1.2. Any check of this hybrid's levels against measurement, here or in the notes, used r²SCAN's step from the supercell's highest filled level to the valence-band top. None was repeated with the hybrid's own step, which is used here. That step is calculated in our DFT code, and is taken to be the same in VASP."}, "notes": ["Only the nearest neighbours are listed, so longer bonds may be left out.", "The remaining notes are on the crystal's structure and ground state.", "r²SCAN puts Cu's and Ag's filled d levels too high, so such a compound's gap is typically 0.6 to 1.1 eV too narrow, and can close."], "caution": "Some of these results are doubtful; see the notes after them.", "values": {"host_band_gap_eV": 0.86, "stable_charges": [1, -1], "further_charges_may_be_stable": true, "transition_levels": [{"charges": "+1/-1", "above_valence_band_eV": 0.8, "below_conduction_band_eV": 0.06}]}, "structure": {"cell": {"a": 12.514, "b": 5.706, "c": 5.722, "beta": 116.73}, "sites": [["Cu", "4c", 0.2497, 0, 0.7203], ["Cd", "2a", 0, 0.992, 0], ["Sn", "2b", 0, 0.5105, 0.5], ["Se", "4c", 0.143, 0.2598, 0.8858], ["S", "4c", 0.1374, 0.7453, 0.3945]], "relaxed_in": "r²SCAN", "starting_structure": "a calculated one from the Open Quantum Materials Database"}, "ground_state": {"method": "r²SCAN", "program": "our DFT code", "energy_above_hull_meV_per_atom": 16, "magnetic_order": "none"}, "notes_on_the_results": {"notes": ["Charges from +1 to −1 were calculated, in a supercell of 48 atoms whose images lie 10.6 Å apart. There, at one mean-value k-point, away from Γ, VASP relaxed eleven defect structures with PBEsol, and then, with r²SCAN, the best at each charge that the defect held. A relaxation stops, often at its first step in the second functional, once it is predicted to gain under 4 meV more in the first or 8 meV in the second, and that gain is counted. One that runs out of steps may have up to 50 meV left. The size correction (after Kumagai and Oba) uses a static permittivity of 12.2 to 12.8 by axis, from our DFT code's perturbation theory with r²SCAN. That functional gives this crystal a direct gap of only 0.12 eV, so the permittivity is a rough one, from a coarse k-mesh that avoids the points of high symmetry.", "VASP then ran HSE06 on three of the defect's structures and on the perfect cell, with the atoms held. Those are the states that were stable in r²SCAN or might become so, and the hybrid hasn't tested any other charge. The valence-band top is the perfect cell's highest level, moved by HSE06's own step from its k-point to the true top, and the gap of 0.9 eV is HSE06's by our DFT code. These values leave out spin–orbit coupling, which hardly changes the ground state's gap. The step from the perfect cell's highest filled level to the valence-band top is 0.17 eV, by two HSE06 runs in our DFT code on r²SCAN's structures: the perfect supercell at its one k-point, and the crystal's own cell on a k-mesh. Having only one k-point shifts that level, usually downwards through the exact exchange, and counting the step from it cancels that error.", "As the Fermi level rises through the gap, the defect's charge goes from +1 to −1. (+1/−1) lies 0.80 eV above the valence-band top and 0.06 eV below the conduction-band bottom. It takes more than one electron at once, but there the charge 0 lies 0.05 eV higher by a hydrogen-like estimate, so near that a negative U isn't shown.", "Counting from the valence-band top, the study from r²SCAN's energies, in the same gap, has (+1/−1) at 0.74 eV.", "At a charge of +1, it has 1 Sn at 2.03 Å and 1 Cd at 2.35 Å, where S had 2 Cu at 2.28 Å, 1 Sn at 2.46 Å and 1 Cd at 2.56 Å (of which 2 Cu are now 3.56 Å away), and lies 0.9 Å off the site, and 2 Cu atoms have moved 0.7 Å away from the defect's site. At a charge of −1, it has 2 Cu at 2.18 Å and 1 Cd at 2.34 Å, where S had 2 Cu at 2.28 Å, 1 Sn at 2.46 Å and 1 Cd at 2.56 Å (of which 1 Sn is now 2.91 Å away), and lies 0.8 Å off the site.", "The level (+1/−1) lies so near the conduction-band bottom that the charge −1 may not be stable."]}, "run_times": {"this_property": ["Our DFT code, r²SCAN single point (8 atoms, 48 k-points): 10 s on 4 vCPUs (AMD EPYC).", "Our DFT code, HSE06 single point with band energies, 2 runs (8 atoms, 75 k-points): 2.0 min (bands at 1 k-point) and 2.0 min (bands at 5 k-points) on 16 vCPUs (AMD EPYC).", "Our DFT code, HSE06 single point (8 atoms, 75 k-points): 82 s on 16 vCPUs (AMD EPYC).", "Our DFT code, r²SCAN single point with band energies (8 atoms, 5×5×5 k-mesh, bands at 4 k-points): 16 s on 4 vCPUs (AMD EPYC).", "Our DFT code, r²SCAN DFPT permittivity and Born charges with their ground state (8 atoms, 48 k-points): 2.9 min on 16 vCPUs (AMD EPYC).", "Our DFT code, r²SCAN DFPT Γ-point phonons with their ground state (8 atoms, 48 k-points): 16 min on 16 vCPUs (AMD EPYC).", "pydefect, finite-size charge corrections, 14 runs: 1 to 3 s each on 4 vCPUs (AMD EPYC), summing to 28 s.", "Our DFT code, HSE06 single point of the perfect supercell for the step to the valence-band top (48 atoms, 1 k-point): 24 s on 16 vCPUs (Intel Xeon).", "Our DFT code, HSE06 single point with band edges for the step to the valence-band top (8 atoms, 125 k-points): 26 s on 16 vCPUs (Intel Xeon).", "Its runs, timed or not, include those on the perfect crystal, and the semilocal search for the defect's structures."]}}